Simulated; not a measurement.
{"material": "amorphous In₁₇Sb₁₂Te₆₃Se₈", "nominal_atomic_percent": {"In": 17.0, "Sb": 12.0, "Se": 8.0, "Te": 63.0}, "how_its_cells_were_made": "A learned potential (a NEP) cooled 6 melts of about 100 atoms (starting temperature 1200 K) at 0.7 K/ps, under 0.3 GPa, and another, PET-MAD, annealed them. VASP, in r²SCAN+rVV10 without spin, then relaxed each glass's atoms and volume at 0 K. The melts were cooled under a load, which was chosen to bring six trial glasses near their measured densities. So fast a quench leaves more disorder than a real glass has, and the composition may really crystallise or unmix.", "cell": "Number 2 of 6. One cell's values scatter about the glass's.", "atoms_in_the_cell": {"In": 18, "Sb": 12, "Se": 8, "Te": 64}, "structure": {"method": "A learned potential's quench, last relaxed in r²SCAN+rVV10 by our DFT code.", "cubic_cell_side_angstrom": 15.238, "positions_angstrom": {"In": [[13.82, 3.37, 10.08], [11.04, 0.62, 9.22], [1.77, 9.34, 11.6], [12.21, 11.5, 4.77], [11.64, 8.35, 6.34], [9.66, 15.04, 0.39], [10.6, 11.63, 8.59], [6.26, 4.07, 0.14], [14.15, 7.33, 11.94], [1.44, 0.17, 8.93], [6.24, 0.22, 13.34], [14.57, 6.85, 7.84], [7.04, 3.85, 11.68], [3.36, 3.59, 3.45], [13.48, 4.86, 14.66], [13.57, 11.08, 13.51], [14.86, 3.18, 2.51], [9.72, 10.95, 14.99]], "Sb": [[1.79, 7.01, 4.46], [8.27, 7.01, 13.89], [8.55, 2.92, 5.16], [5.39, 11.33, 3.04], [7.88, 11.6, 11.76], [5.41, 7.3, 2.39], [1.09, 3.57, 6.68], [11.14, 4.59, 7.43], [6.46, 15.14, 3.76], [3.51, 15.2, 1.27], [2.86, 13.77, 11.92], [4.47, 2.28, 9.58]], "Se": [[7.44, 10.27, 13.98], [14.11, 4.99, 6.04], [4.91, 2.13, 1.94], [12.14, 7.36, 8.66], [6.7, 1.32, 5.92], [0.94, 7.76, 13.53], [10.13, 10.52, 6.17], [1.23, 2.23, 4.38]], "Te": [[4.42, 7.34, 5.53], [1.42, 9.49, 3.17], [0.06, 13.43, 2.62], [13.74, 8.92, 0.03], [0.34, 5.54, 10.15], [2.82, 8.44, 9.17], [7.49, 12.73, 5.02], [11.0, 3.33, 10.2], [1.82, 11.85, 0.01], [7.37, 9.32, 2.92], [3.73, 14.4, 3.99], [3.9, 4.95, 8.85], [11.25, 9.15, 1.34], [5.62, 12.11, 6.99], [5.74, 13.79, 0.31], [8.69, 1.78, 2.16], [10.91, 3.62, 2.19], [14.25, 10.01, 10.93], [8.15, 6.96, 5.7], [8.98, 0.26, 13.0], [12.55, 0.22, 0.39], [4.72, 4.53, 5.73], [7.43, 2.17, 9.48], [11.16, 12.4, 13.1], [7.21, 9.55, 8.14], [5.53, 6.88, 14.71], [6.42, 6.55, 11.11], [5.46, 14.25, 10.93], [13.41, 11.97, 8.57], [8.91, 7.75, 9.59], [13.31, 14.66, 10.59], [0.5, 13.07, 5.32], [2.39, 5.73, 1.98], [13.78, 9.22, 4.75], [11.96, 2.45, 14.03], [0.84, 2.05, 0.26], [3.45, 1.16, 7.21], [8.13, 4.71, 7.58], [4.89, 2.7, 13.3], [13.16, 13.72, 6.3], [0.86, 9.12, 7.31], [1.83, 12.72, 9.51], [7.19, 5.0, 2.65], [3.77, 10.69, 5.36], [10.98, 1.84, 6.32], [14.35, 1.56, 12.21], [9.51, 6.8, 1.33], [3.5, 11.09, 13.03], [9.34, 12.71, 1.94], [3.71, 5.79, 11.53], [12.49, 1.45, 2.99], [14.52, 1.66, 7.82], [15.18, 13.35, 13.84], [1.91, 1.58, 11.33], [8.79, 4.16, 13.88], [13.46, 5.56, 2.16], [0.94, 4.4, 14.03], [10.65, 6.24, 4.77], [10.15, 9.9, 10.91], [5.78, 10.25, 10.4], [9.05, 13.92, 8.84], [11.83, 6.16, 12.8], [12.36, 12.69, 2.22], [3.6, 9.63, 1.42]]}}, "density": {"method": "The volume that VASP's r²SCAN+rVV10 gave after the learned potential's quench.", "known_error": "It was about 4% under the measured density in 32 chalcogenide glasses and films.", "g_per_cm3": 5.78}, "thermal_conductivity": {"method": "Calculated by the harmonic theory of Allen and Feldman, in r²SCAN+rVV10 without spin, by our plane-wave PAW DFT code. That relaxed the cell's atoms again at its volume, to 0.003 eV/Å, and found its force constants by perturbation theory, at 300 eV and Γ. They were interpolated to 4×4×4 wavevectors, with the long-ranged forces of the Born charges. A mode's diffusivity sums its couplings to the others by the heat flux, and we gave that sum's delta function a Gaussian's standard deviation of 0.27 meV, which is four spacings of the lower half of the modes. The modes have Bose–Einstein statistics, and the structure is frozen at every temperature. Anharmonicity, the long free paths of sound waves, any electrons' heat and a film's interfaces are left out.", "known_error": "It usually reads low, and it failed its check on changes. For about 35 chalcogenide glasses and films at room temperature, it gave a median of about 0.75 of the measured value, and 0.6 to 1.15 for eight in ten. Most bulk selenides read about 0.7, as did Ge₂Sb₂Te₅, the best-measured film, while one laboratory's films and two Te-rich glasses mostly read high. It followed the changes among bulk Ge–Ga–Se glasses, but among like tellurides it did worse than assuming none. Other temperatures are unchecked, and many such glasses soften or crystallise below 600 K.", "at_300_k_w_per_m_k": 0.139, "along_x_y_and_z_at_300_k_w_per_m_k": [0.144, 0.14, 0.133], "by_temperature_w_per_m_k": {"100 K": 0.13, "150 K": 0.135, "200 K": 0.137, "250 K": 0.138, "300 K": 0.139, "400 K": 0.139, "500 K": 0.14, "600 K": 0.14}}, "dielectric_response": {"method": "Perturbation theory in r²SCAN+rVV10 by our DFT code, on one shifted k-point, with the ions' part from the harmonic modes at Γ. One soft mode can dominate that part in a cell.", "known_error": "These weren't checked against measurements, and defect levels in a quenched cell's gap can inflate them. In 99 chalcogenide cells the electronic constant was a median 6% above that of a method in VASP, and the static one 9%. In this cell, the program warned that the k-points may be too few for this response.", "electronic_dielectric_constant": 15.2, "static_dielectric_constant": 35.5, "mean_born_charges_e": {"In": 2.84, "Sb": 3.41, "Se": -2.45, "Te": -1.13}}, "run_times": ["r²SCAN+rVV10 relaxation, perturbation theory with a field and Allen–Feldman sums in our DFT code (102 atoms): 3,570 s on 16 vCPUs (AMD EPYC)."]}